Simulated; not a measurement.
{"property": "capture of carriers at a defect's level", "host": "monoclinic HfO₂", "formula": "HfO2", "space_group": "P2_1/c", "defect": "Lu on a site of Hf next to Mg on a site of Hf", "symbol": "Lu_Hf–Mg_Hf", "level": "(-2/-3)", "method": "Every value is calculated by DFT, and not measured, in our plane-wave PAW DFT code. Each is under its method's name: the screened hybrid HSE06; DD-r²SCAN, which is r²SCAN with a share of 1/ε∞ = 0.22 of unscreened exact exchange; the middle-range hybrid HISS; or plain r²SCAN, whose gap is too narrow. The cell has 144 sites, on r²SCAN's lattice, with one mean-value k-point and smooth cutoffs centred on 510 eV (HSE06 and HISS) and 540 eV (DD-r²SCAN and r²SCAN). Each charge's start came from a search of many sites, shapes and spins in r²SCAN and HSE06, on an earlier build. HSE06 relaxed those starts. To find two states that a downhill path joins, one charge's structure is then given the other charge and relaxed. Each method relaxed both states at those spins, and followed each along the line through the minima, with closed shells kept unpolarised. Lower electronic states were searched for at both minima's structures, and not at the other points. The points take a looser SCF tolerance than the default, which moved a test's energy by under 0.2 meV. Where the carrier leaves its orbital on the defect, the difference of the two curves is extended as a straight line. Levels have Kumagai and Oba's correction (Phys. Rev. B 89, 195205), and count from that method's own band edges. The ions beyond the cell are added, as a second vibration that a point charge displaces, to the relaxation energies, Huang–Rhys factors, light, barriers and cross-sections. Cross-sections follow Alkauskas, Yan and Van de Walle (Phys. Rev. B 90, 075202), on each method's anharmonic curves. All take HSE06's electron–phonon coupling with the bands within 26 meV of the edge, uncorrected for the cell's charge, and a point charge's Sommerfeld factor at HSE06's harmonic mean mass. That analysis is by our own code. There is no spin–orbit coupling, dispersion term, vibrational entropy or narrowing of the gap by vibrations.", "lab_check": {"result": "This kind missed most of the marks that were set before it was compared with measurements. Only its levels passed. The figures are HSE06's, mostly for Si, Ge and GaN, and no gate oxide or silicon nitride was checked.", "levels": "Passed in HSE06 and DD-r²SCAN, and missed in the other two. 55 of 57 were found, and missed by 0.13 eV on average (10% of the gap), and by up to 0.67. DD-r²SCAN's missed by 0.13, HISS's by 0.18 and r²SCAN's by 0.28. Differences within a host missed by 0.14 eV, which is 90% of their mean size, though those over 0.2 eV had the right sign in 93% of pairs. The only three in oxides (Ga₂O₃ and ZnO) were all about 0.4 eV too shallow (34 to 71% of their depth). HSE06's gaps of GaN and AlN are 8% too narrow, and the other hybrids' 5 to 16% too wide. Oxides' gaps may be further off.", "relaxation_energies": "Missed. 20 were too large by 0.17 eV on average (53% of the measured mean), as an offset and not a factor, and the other hybrids' were larger still. In GaN about 0.07 eV of that comes from how the measured ones are defined. Changes within a host were good to 28%, and those over 0.1 eV had the right sign in 96% of pairs. Ten phonon energies were 37% too low, largely as they leave out the ions beyond the cell.", "light": "Missed. All 16 energies were too low, by 0.45 eV on average (17%; DD-r²SCAN's missed by 12% and HISS's by 11%) and by up to 1.3 in ZnO, though changes over 0.2 eV within a host all had the right sign. Ten widths in GaN were within 11% on average, but their order was unreliable.", "cross_sections": "Missed badly. 30 of 44 got a value. The 16 that release under three times their relaxation energy were off by a median factor of 10, and by up to 10⁵. The other 14 were off by a median factor of about 6,000, and by up to 10¹⁰ or more, nearly all too low, as were all 7 at attractive centres.", "barriers": "Missed. The cross-sections' own had a value for only 11, which missed by 0.02 eV on average, or as much as their size. Of the 16 classical barriers on the curves, 8 were under 0.1 eV, and the rest were 0.12 to 2.3 eV. So a high barrier or a small cross-section here doesn't show that the real capture is slow."}, "known_error": "A random sample, of 69 levels of 25 defects, was repeated in HSE06 in a cell about twice as large, at one k-point. In gaps over 2 eV the levels moved by 0.3% of the gap on average, the relaxation energies by 1.5% of their mean and the barriers by 5% of theirs. In narrower gaps those were 1.3%, 7% and 27%, the last mostly in a few cases. Cross-sections typically moved under twofold, but at worst by over 10⁵ (in Ge). By the later, fuller set of those repeats, about one in nine distances between the minima, and one in seven Huang–Rhys factors, moved by 10% or more. Searching 26 crossings in all coordinates changed their barriers by about 20% of their mean, and lowered 5 by over 0.1 eV. In a small cell, VASP's HSE06 repeated 172 sums of the two relaxation energies to 0.3% of their mean in the wider gaps, and to 0.5% in the narrower. In one more it ended in another electronic state, and was 55% higher. A barrier that rests on an extended curve is rough. Searching 61 defects again, with three times the random moves, found a lower state at 7 of their 183 stable charges (4%).", "definitions": "Q is the mass-weighted distance along the straight line from the higher charge's minimum (x = 0) to the lower's (x = 1). A charge's relaxation energy is its energy at the other's structure above its own minimum. Its phonon energy is from the cell's curvature along Q about that minimum, and its Huang–Rhys factor counts the phonons in its relaxation. A barrier on the curves is the least classical energy at which the two states meet, with the carrier at its band's edge. Tunnelling or a crossing off the line can make a real activation energy far lower, and a repulsive centre's field adds to it. Marcus's is (released − λ)²/4λ, for the mean relaxation energy λ, where the two are within twofold. A capture is inverted if it releases more than the final charge's relaxation energy. Light's energies are vertical ones, between the level and that band's edge. They're given where they lie in the gap and both charges keep the carrier on the defect, and don't show that it glows. A width is at half height, for a Gaussian. It takes one vibration along the line for all those in the cell, and so is narrower than they would give wherever soft and stiff ones both take part. A cross-section is for direct capture by many phonons alone, into one final structure, and is the coefficient over √(3kT/m), with the density-of-states mass. It leaves out capture through excited or hydrogen-like states, other vibrations, Auger capture and light, so a real one can be far larger. The carrier is taken to be in its band, though many oxides trap holes by themselves. A host's atom between the sites, with an empty site beside it, has sometimes just swung aside by about 1 Å, with its bonds whole. A small v is a vacancy.", "notes_with_values_in_HSE06_unless_they_name_another_method": ["In this host HSE06 traps a hole with no defect, about 0.11 eV from its band's edge. So a defect binds one only by as much as its level is deeper than that.", "Some of these results are doubtful; see the notes after them."], "band_gap_eV": {"HSE06": 5.72, "DD-r²SCAN": 6.58, "HISS": 6.58, "r²SCAN": 4.59}, "level_above_valence_band_eV": {"HSE06": 1.5, "DD-r²SCAN": 2.02, "HISS": 2.12, "r²SCAN": 0.8}, "distance_between_the_minima_u½Å": {"HSE06": 3.03, "DD-r²SCAN": 3.1, "HISS": 3.13, "r²SCAN": 2.61}, "longest_move_of_an_atom_Å": {"HSE06": 0.15, "DD-r²SCAN": 0.16, "HISS": 0.17, "r²SCAN": 0.14}, "part_of_each_relaxation_energy_from_ions_beyond_the_cell_eV": 0.28, "states": [{"charge": -2, "net_spin_μB": 1, "structure_in_HSE06": "One Mg lies on a 7-fold site of Hf, with 6 O at 2.00 to 2.25 Å. One Lu lies on a 7-fold site of Hf, with 7 O at 2.13 to 2.30 Å. Those two atoms are 4.08 Å apart.", "relaxation_is_a_rough_one_from_an_extended_curve_in": "HSE06 and r²SCAN", "relaxation_energy_eV": {"HSE06": 1.18, "DD-r²SCAN": 1.3, "HISS": 1.46, "r²SCAN": 0.76}, "phonon_energy_meV": {"HSE06": 30, "DD-r²SCAN": 30, "HISS": 31, "r²SCAN": 26}, "Huang_Rhys_factor": {"HSE06": 34.0, "DD-r²SCAN": 37.0, "HISS": 41.0, "r²SCAN": 22.0}}, {"charge": -3, "net_spin_μB": 0, "structure_in_HSE06": "One Mg lies on a 7-fold site of Hf, with 6 O at 2.00 to 2.28 Å. One Lu lies on a 7-fold site of Hf, with 7 O at 2.11 to 2.39 Å. Those two atoms are 3.82 Å apart.", "relaxation_energy_eV": {"HSE06": 1.38, "DD-r²SCAN": 1.44, "HISS": 1.51, "r²SCAN": 1.1}, "phonon_energy_meV": {"HSE06": 33, "DD-r²SCAN": 34, "HISS": 34, "r²SCAN": 33}, "Huang_Rhys_factor": {"HSE06": 36.0, "DD-r²SCAN": 38.0, "HISS": 39.0, "r²SCAN": 28.0}}], "electron_capture": {"reaction": "Lu_Hf–Mg_Hf(-2) + e⁻ → Lu_Hf–Mg_Hf(-3)", "centre": "repulsive", "energy_released_eV": {"HSE06": 4.22, "DD-r²SCAN": 4.56, "HISS": 4.45, "r²SCAN": 3.79}, "Marcus's_barrier_eV": {"HSE06": 1.69, "DD-r²SCAN": 1.85, "HISS": 1.48, "r²SCAN": 2.2}, "emitted_light_eV": {"HSE06": 2.84, "DD-r²SCAN": 3.12, "HISS": 2.95, "r²SCAN": 2.69}, "its_width_at_0_K_eV": {"HSE06": 0.56, "DD-r²SCAN": 0.57, "HISS": 0.58, "r²SCAN": 0.54}, "absorbed_light_that_frees_the_carrier_eV": {"DD-r²SCAN": 5.86, "HISS": 5.91}, "doubts_on_the_cross_section": "In HSE06 the capture releases over three times its relaxation energy, where one vibration gives far too little, and other routes usually take over.", "direct_multiphonon_cross_section_at_300_K_cm²": {"HSE06": "under 1e-24", "DD-r²SCAN": "under 1e-24", "HISS": "under 1e-24", "r²SCAN": "under 1e-24"}, "in_HSE06": {"coupling_eV_per_u½Å": 0.0045, "coupling_taken_at": "Lu_Hf–Mg_Hf(-2)", "Sommerfeld_factor_at_300_K": 0.00016}}, "hole_capture": {"reaction": "Lu_Hf–Mg_Hf(-3) + h⁺ → Lu_Hf–Mg_Hf(-2)", "centre": "attractive", "energy_released_eV": {"HSE06": 1.5, "DD-r²SCAN": 2.02, "HISS": 2.12, "r²SCAN": 0.8}, "barrier_rests_on_an_extended_curve_in": "HSE06, DD-r²SCAN, HISS and r²SCAN", "barrier_on_the_curves_eV": {"HSE06": 0.03, "HISS": 0.09, "r²SCAN": 0.0}, "Marcus's_barrier_eV": {"HSE06": 0.01, "DD-r²SCAN": 0.08, "HISS": 0.07, "r²SCAN": 0.0}, "emitted_light_eV": {"DD-r²SCAN": 0.72, "HISS": 0.66}, "its_width_at_0_K_eV": {"DD-r²SCAN": 0.48}, "absorbed_light_that_frees_the_carrier_eV": {"HSE06": 2.88, "DD-r²SCAN": 3.46, "HISS": 3.63, "r²SCAN": 1.9}, "doubts_on_the_cross_section": "A value over 1.4e-14 cm² passes what s-wave scattering allows at 300 K, so it only shows that the capture is very fast.", "direct_multiphonon_cross_section_at_300_K_cm²": {"HSE06": 1.5e-12, "DD-r²SCAN": 7.7e-14, "HISS": 2.9e-13, "r²SCAN": 2.5e-12}, "its_range_among_the_hybrids_in_decades": 1.3, "in_HSE06": {"coupling_eV_per_u½Å": 0.043, "coupling_taken_at": "Lu_Hf–Mg_Hf(-2)", "Sommerfeld_factor_at_300_K": 45.0, "coefficient_at_300_K_cm³_per_s": 1e-05, "cross_section_cm²": {"150 K": 2.7e-12, "450 K": 1.1e-12}, "its_activation_energy_near_300_K_eV": -0.02}}, "agreement_between_methods": {"the_level_lies": {"in the gap's lower half": "HSE06, DD-r²SCAN, HISS and r²SCAN"}, "the_lower_barrier_on_the_curves_is": {"the hole's": "HSE06, DD-r²SCAN, HISS and r²SCAN"}, "the_electron's_capture_is": {"inverted": "HSE06, DD-r²SCAN, HISS and r²SCAN"}, "the_hole's_capture_is": {"inverted": "HSE06, DD-r²SCAN, HISS and r²SCAN"}, "range_of_λ_among_the_hybrids_as_percent_of_its_mean": 15}, "atoms_in_HSE06": {"orbital_that_takes_the_carrier": "By Löwdin's projections at x = 0.5 and one k-point, which can make like atoms differ, it has 70% on O2 (mostly p) and 6% on O13 (mostly p), and 3% on the half of the atoms that is furthest from the defect.", "bonds_and_near_distances_that_change_most_Å_from_-2_to_-3": ["Hf1–O2 2.190 → 1.985", "O3–Mg1 2.109 → 2.244", "O2–Lu1 2.243 → 2.110", "Hf1–O14 2.111 → 2.236", "O8–Lu1 2.228 → 2.328", "O12–Lu1 2.297 → 2.389"], "columns": "atom | place at x = 0, in Å from the defect's middle | move to x = 1, in Å | moments at x = 0 and 1, in μB | Bader charges likewise", "nearest_atoms": ["O1 | 0.31 -2.31 0.45 | 0.00 -0.01 0.01 | 0.02 0.00 | -1.39 -1.40", "O2 | -0.38 0.16 -0.62 | -0.08 0.13 0.00 | 0.82 0.00 | -0.86 -1.43", "O3 | -2.60 -2.80 1.36 | 0.01 0.01 -0.01 | 0.00 0.00 | -1.44 -1.42", "O4 | -0.69 -0.51 2.06 | -0.02 -0.03 0.05 | 0.02 0.00 | -1.38 -1.39", "O5 | 0.20 2.92 0.47 | 0.04 0.08 -0.02 | 0.01 0.00 | -1.37 -1.37", "O6 | -2.16 -2.67 -1.29 | 0.01 0.01 -0.02 | 0.00 0.00 | -1.44 -1.44", "O7 | 2.14 -0.13 1.18 | 0.00 -0.01 0.01 | 0.00 0.00 | -1.42 -1.42", "O8 | 3.05 2.56 -1.32 | -0.01 -0.01 0.00 | 0.00 0.00 | -1.42 -1.42", "O9 | 0.63 2.06 -2.24 | 0.01 0.01 -0.03 | 0.00 0.00 | -1.37 -1.37", "O10 | -3.08 -0.08 1.14 | -0.01 0.02 0.01 | 0.00 0.00 | -1.44 -1.44", "O11 | 2.56 -0.21 -1.51 | 0.01 -0.01 -0.01 | 0.01 0.00 | -1.41 -1.41", "O12 | 2.60 2.48 1.39 | -0.01 -0.01 0.01 | 0.00 0.00 | -1.42 -1.42", "Hf1 | -1.09 0.97 -2.52 | 0.05 -0.06 0.11 | 0.01 0.00 | 2.75 2.74", "O13 | 0.13 -0.55 -3.14 | 0.03 -0.01 -0.07 | 0.05 0.00 | -1.35 -1.37", "O14 | -1.72 2.45 -3.90 | 0.00 0.00 0.01 | 0.00 0.00 | -1.41 -1.42"]}, "curves_in_HSE06": {"columns": "x | Q in u½Å | the cell's energy in eV above its own minimum, of Lu_Hf–Mg_Hf(-2) | of Lu_Hf–Mg_Hf(-3). Brackets mark a point that the curve leaves out, as one charge's electrons are changing their state there or before it, and a dash one that wasn't obtained.", "points": ["-1.63 | -4.94 | 2.603 | 6.706", "-1.20 | -3.63 | 1.400 | 4.798", "-0.78 | -2.38 | 0.600 | 3.254", "-0.38 | -1.16 | 0.142 | 2.016", "0.00 | 0.00 | 0.000 | 1.093", "0.25 | 0.76 | 0.061 | 0.630", "0.50 | 1.52 | 0.238 | 0.287", "0.75 | 2.28 | 0.514 | 0.074", "1.00 | 3.03 | (0.823) | 0.000", "1.35 | 4.09 | (1.128) | 0.152", "1.68 | 5.11 | – | 0.616", "2.02 | 6.12 | – | 1.417", "2.35 | 7.14 | – | 2.618"]}, "host_crystal": {"primitive_cell_Å": ["5.1136 0.0000 -0.0068", "0.0000 5.1816 0.0000", "-0.8647 0.0000 5.2237"], "supercell_matrix": [[-1, 2, -1], [1, 2, 1], [2, -1, -1]], "nearest_image_Å": 12.4, "means_over_directions_in_r²SCAN": {"optical_permittivity": 4.55, "static_permittivity": 17.6, "mean_longitudinal_optical_phonon_meV": 83}, "masses_of_one_band_and_valley_in_HSE06": {"electron": {"density_of_states": 1.6, "harmonic_mean": 1.3}, "hole": {"density_of_states": 3.1, "harmonic_mean": 2.7}}}, "notes_on_the_results": {"notes_with_values_in_HSE06_unless_they_name_another_method": ["Lu_Hf–Mg_Hf(-2) is never the lowest charge (a negative U), by at least 0.22 eV: -1 and -3 are equal at 1.65 eV from the valence band's edge.", "This Lu_Hf–Mg_Hf(-3) lies 0.07 eV above the lowest that was found at that charge, and so is metastable. The level between the two charges' lowest states is at 1.43 eV from the valence band's edge.", "In the search for starts this pair at -3 lay above its separated parts at every Fermi level, so there it isn't bound, and would last only while they can't move."]}, "run_times": ["HSE06 relaxation and search for lower electronic states in our DFT code, 4 runs (144 atoms): 30 to 57 s each on one H100.", "HSE06 in our DFT code: both charges' relaxations, the points of both curves, and the searches for lower electronic states (144 atoms): 271 s on one H100.", "HSE06 relaxation of the perfect supercell, and band edges in the primitive cell, in our DFT code (144 atoms): 19 s on one H200.", "HSE06 electron–phonon couplings with the band edges in our DFT code (144 atoms): 174 s on one H100.", "DD-r²SCAN in our DFT code: both charges' relaxations, the points of both curves, and the searches for lower electronic states (144 atoms): 335 s on one H100.", "DD-r²SCAN relaxation of the perfect supercell, and band edges in the primitive cell, in our DFT code (144 atoms): 17 s on one H200.", "HISS in our DFT code: both charges' relaxations, the points of both curves, and the searches for lower electronic states (144 atoms): 315 s on one H100.", "HISS relaxation of the perfect supercell, and band edges in the primitive cell, in our DFT code (144 atoms): 49 s on one H200.", "r²SCAN in our DFT code: both charges' relaxations, the points of both curves, and the searches for lower electronic states (144 atoms): 1,556 s on 32 vCPUs (AMD EPYC 9755).", "r²SCAN relaxation of the perfect supercell, and band edges in the primitive cell, in our DFT code (144 atoms): 20 s on 32 vCPUs (AMD EPYC)."]}